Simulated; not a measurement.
{"formula": "C22H17N", "space_group": "C2", "property": "orbital make-up of the electronic states", "method": {"name": "r²SCAN+rVV10, with Löwdin's projections of the states", "program": "our DFT code", "known_error": "In our tests on 61 crystals, our DFT code and VASP agreed within 0.05 eV on a centre and 1 point on a share nine times in ten, but another choice of orbitals often changes a share by 10 to 60% of itself, and typically moves a centre by 0.1 eV, or by 0.3 for an early metal's d and 0.7 for a metal's p."}, "notes": ["Our DFT code projects the states on free atoms' orbitals, made orthogonal by Löwdin's method, and our own script averages over energy, so counts and shares are approximate.", "A shell's centre is the mean energy of the middle 80% of its filled states, over all its element's atoms, and its marks are the means around their 10% and 90% points. Its count includes its share of the bonds, so a formally empty shell has one too.", "Energies are from the valence-band top, and states are counted down to −12 eV. A shell may have gaps between its marks, so its centre is a mean and needn't be a level. Weight in a distant band can pull a mark far out, and the centre too.", "The shares of the highest filled and the lowest empty state are means over any states that are degenerate with them. Those within 0.3 eV can differ, since a flatter band nearby can outweigh that state.", "The rest of the states lies in shells that aren't named, such as most elements' outer s, or in no orbital, as between the atoms.", "The remaining notes are on the crystal's structure and ground state.", "In a crystal of molecules, the gap in r²SCAN+rVV10 was typically 35 to 45% narrower than by G₀W₀ in our tests."], "caution": "Some of these results are doubtful; see the notes after them.", "values": {"filled_shells": {"C 2p": {"electrons_per_atom": 2.9, "centre_eV": -5.15, "lower_mark_eV": -10.0, "upper_mark_eV": -1.5}, "H 1s": {"electrons_per_atom": 0.7, "centre_eV": -6.37, "lower_mark_eV": -10.4, "upper_mark_eV": -3.7}, "N 2p": {"electrons_per_atom": 3.2, "centre_eV": -6.33, "lower_mark_eV": -10.9, "upper_mark_eV": -1.4}}, "shares_within_0.3_eV_of_the_valence_band_top_percent": {"C 2p": 98, "the rest": 2}, "shares_within_0.3_eV_of_the_conduction_band_bottom_percent": {"C 2p": 87, "N 2p": 6, "H 1s": 1, "the rest": 6}, "shares_of_the_highest_filled_state_percent": {"C 2p": 98, "the rest": 2}, "shares_of_the_lowest_empty_state_percent": {"C 2p": 86, "N 2p": 7, "H 1s": 1, "the rest": 6}}, "structure": {"cell": {"a": 10.954, "b": 11.645, "c": 5.832, "beta": 93.58}, "sites": [["C", "2a", 0, 0, 0], ["C", "2a", 0, 0.2375, 0], ["C", "4c", 0.0432, 0.0594, 0.1955], ["C", "4c", 0.0434, 0.1788, 0.1962], ["C", "4c", 0.0449, 0.5417, 0.9187], ["C", "4c", 0.0721, 0.4284, 0.8698], ["C", "4c", 0.1619, 0.3864, 0.7157], ["C", "4c", 0.1604, 0.8221, 0.5861], ["C", "4c", 0.1748, 0.4459, 0.5097], ["C", "4c", 0.1724, 0.7617, 0.3826], ["C", "4c", 0.2397, 0.293, 0.7674], ["C", "4c", 0.2374, 0.9145, 0.6398], ["H", "2a", 0, 0.9069, 0], ["H", "4c", 0.0774, 0.0129, 0.347], ["H", "4c", 0.0779, 0.2266, 0.3461], ["H", "4c", 0.0896, 0.6149, 0.8472], ["H", "4c", 0.0903, 0.7986, 0.7005], ["H", "4c", 0.1137, 0.5165, 0.4658], ["H", "4c", 0.1122, 0.6902, 0.3374], ["H", "4c", 0.2329, 0.2462, 0.9267], ["H", "4c", 0.229, 0.9623, 0.7975], ["N", "2a", 0, 0.36, 0]], "relaxed_in": "r²SCAN+rVV10", "starting_structure": "a measured one from the Crystallography Open Database"}, "ground_state": {"method": "r²SCAN+rVV10", "program": "our DFT code", "energy_above_hull_meV_per_atom": 170, "magnetic_order": "none"}, "notes_on_the_results": {"notes": ["What a shell has below the lowest energy that is counted, as in the 2s bands of N, O and F, is left out, so its count can be short. That limit may run through a band here, so the marks and centres of H 1s and N 2p may depend on it."]}, "run_times": {"this_property": ["Our DFT code, r²SCAN+rVV10 single point with density of states (40 atoms, 80 k-points, 490-point k-mesh for the density of states): 64 s on 16 vCPUs (AMD EPYC)."]}}